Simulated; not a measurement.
{"formula": "FePd12Bi3", "space_group": "P4/mmm", "property": "magnetic ground state among collinear orders", "method": {"name": "r²SCAN", "program": "dft", "known_error": "On metals of V to Ni other than oxides and halides in our tests, it told rightly whether a magnet has a net moment or is an antiferromagnet in 82 of 96, made strong magnets' net moments 14% too large on average, and gave moments to 13 of 22 that have no magnetic order. Its competing phases and elements may have used any of our builds. Put on one zero, their energies agreed within 0.13 meV per atom in nine of ten, but about one magnetic run in fifty ended in another state."}, "notes": ["The moments are spins alone, and a site's is that within a sphere whose radius is about 0.4 of its atom's shortest bond.", "A label such as Pd1 counts that element's sites, in the structure's order.", "The values with spin–orbit coupling rest on a further run, with no atom moved and the spins started along c. All the others leave it out.", "Moments that are too large can reverse the polarisation's sign, as they do in iron.", "r²SCAN puts the magnetic metals Cr, Fe and Co too low in energy beside many of their compounds, so one that has been made can seem unstable, most of all where that element is among its competing phases.", "In our tests r²SCAN made most magnetic metals' net moments too large, a few by over half. A weak moment can be several times too large, and even a large one may not be real."], "caution": "Some of these results are doubtful; see the notes after them.", "values": {"magnetic_order": "ferromagnetic", "kind_of_order_is_decided_in_this_method": false, "net_moment_μB_per_formula_unit": 4.13, "magnetisation_T": 0.18, "site_moments_μB": {"Fe": 3.59, "Pd1": 0.2, "Pd4": 0.14}, "spin_polarisation_at_fermi_level_percent": -41, "with_spin_orbit": {"sizes_of_spin_moments_μB": {"Fe": 3.6, "Pd": {"from": 0.01, "to": 0.21}}, "net_spin_moment_μB_per_formula_unit": 4.19}, "without_it_on_the_same_k_points": {"sizes_of_spin_moments_μB": {"Fe": 3.59, "Pd": {"from": 0.0, "to": 0.2}}, "net_spin_moment_μB_per_formula_unit": 4.09}, "list_of_orders": [{"order": "parallel spins", "energy_meV_per_magnetic_atom": 0}, {"order": "spins opposed in none of the Fe–Fe pairs at 4.05 Å and all at 16.10 Å", "energy_meV_per_magnetic_atom": 0.9}, {"order": "spins opposed in 1/4 of the Fe–Fe pairs at 4.05 Å and none at 16.10 Å", "energy_meV_per_magnetic_atom": 29}, {"order": "spins opposed in all of the Fe–Fe pairs at 4.05 Å and all at 16.10 Å", "energy_meV_per_magnetic_atom": 49}]}, "structure": {"cell": {"a": 4.053, "c": 16.096}, "sites": [["Fe", "1a", 0, 0, 0], ["Pd", "1c", 0.5, 0.5, 0], ["Pd", "1d", 0.5, 0.5, 0.5], ["Pd", "2h", 0.5, 0.5, 0.2462], ["Pd", "4i", 0, 0.5, 0.112], ["Pd", "4i", 0, 0.5, 0.3717], ["Bi", "1b", 0, 0, 0.5], ["Bi", "2g", 0, 0, 0.2372]], "relaxed_in": "r²SCAN", "starting_structure": "a calculated one from the Alexandria database"}, "ground_state": {"method": "r²SCAN", "program": "dft", "energy_above_hull_meV_per_atom": 16}, "notes_on_the_results": {"notes": ["By their coarse meshes of k-points, the list's energies can be several meV off.", "The polarisation is averaged over about 0.1 eV, and is negative since it favours the minority spin.", "The magnetic order is undecided, since the lowest states are too close to rank with confidence. One of them has opposed spins and no net moment, and the values are for another.", "This is the lowest state found from eight collinear starts. The list's distances and energies, per Fe, are from rougher runs with fewer k-points, on the structure relaxed from parallel spins. With the full k-points, and relaxed only where that promised a gain, the best other state lies 0.2 meV per Fe higher. The list leaves out further states, from +50 up."]}}